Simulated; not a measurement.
{"formula": "KSrCoCl5", "space_group": "C2/c", "property": "relaxed structure and formation energy", "method": {"name": "r²SCAN+U+rVV10 (U = 2.3 eV on Co)", "program": "dft", "known_error": "On oxides and halides with a U in our tests, it missed measured formation enthalpies by 0.03 eV per atom and volumes by 2% on average. Its competing phases and elements may have used any of our builds. Put on one zero, their energies agreed within 0.13 meV per atom in nine of ten, but about one magnetic run in fifty ended in another state."}, "notes": ["A learned potential took the relaxation's first steps, and DFT finished it. No distortion of lower symmetry was looked for, except any that an order of spins or orbitals brings, so the crystal may be unstable against one.", "The hull is built from a list of measured and predicted phases of these elements, in the same method. Most of those were relaxed by a learned potential and then loosely by DFT, which in a few left the potential's cell as it was.", "The energies of the metals with a U, and of O₂, F₂ and Cl₂, each have a shift that is fitted to measured formation enthalpies.", "A label such as Cl1 counts that element's sites, in the structure's order.", "The formation energy is relative to bcc K, fcc Sr (ferromagnetic in r²SCAN+rVV10, unlike the real metal; the moments lower that metal by about 8 meV per Sr atom), Co's fitted energy and Cl₂'s fitted energy.", "Our list of phases has no other structure of this formula, so none was compared.", "In our tests on five chlorides and bromides, the gap in r²SCAN with a U was up to 1.5 eV too narrow.", "r²SCAN+U+rVV10 can choose the wrong magnetic order, or give one to a crystal that really has none."], "caution": "Some of these results are doubtful; see the notes after them.", "values": {"formation_energy_eV_per_atom": -1.971, "energy_above_hull_meV_per_atom": 73, "band_gap_eV": 3.74, "gap_is_direct": true, "least_direct_gap_eV": 3.74, "density_g_per_cm3": 2.49, "volume_Å3_per_atom": 30.31, "magnetic_order": "ferromagnetic", "kind_of_order_is_decided_in_this_method": false, "net_moment_μB_per_formula_unit": 3.0, "dimensions_of_bonding": 3, "is_polar": false, "nearest_neighbours_Å": {"Co–Cl": 2.28, "Sr–Cl": 2.77, "K–Cl": 3.0}, "neighbours": {"K": "9 Cl (5 at 3.00 to 3.18 and 4 at 3.95 to 3.98 Å) and 1 Co at 3.93 Å", "Sr": "6 Cl (2 at 2.77, 2 at 2.91 and 2 at 2.94 Å) [SrCl₆ octahedron, angles 83 to 97°]", "Co": "4 Cl (2 at 2.28 and 2 at 2.29 Å) [CoCl₄ tetrahedron, angles 105 to 115°]", "Cl1": "2 Sr at 2.77 Å and 1 K at 3.00 Å", "Cl2": "1 Co at 2.28 Å, 1 Sr at 2.91 Å and 1 K at 3.12 Å", "Cl3": "1 Co at 2.29 Å, 1 Sr at 2.94 Å and 2 K at 3.18 and 3.95 Å"}, "lowest_mixture_of_other_formulas": [{"formula": "KCoCl3", "space_group": "Pnma", "share_of_atoms": 0.625, "formation_energy_eV_per_atom": -1.556, "structure_is_by_analogy": true}, {"formula": "SrCl2", "space_group": "Pnma", "share_of_atoms": 0.375, "formation_energy_eV_per_atom": -2.857, "structure_is_by_analogy": true}], "energy_above_that_mixture_meV_per_atom": 73}, "structure": {"cell": {"a": 8.877, "b": 12.066, "c": 9.766, "beta": 111.99}, "sites": [["K", "4e", 0, 0.3569, 0.25], ["Sr", "4a", 0, 0, 0], ["Co", "4e", 0, 0.6825, 0.25], ["Cl", "4e", 0, 0.1081, 0.25], ["Cl", "8f", 0.1338, 0.2088, 0.6419], ["Cl", "8f", 0.1637, 0.429, 0.9366]], "relaxed_in": "r²SCAN+U+rVV10 (U = 2.3 eV on Co)", "before_relaxation": {"source": "a calculated one from the Alexandria database", "space_group": "C2/c", "cell": {"a": 9.159, "b": 12.141, "c": 10.179, "beta": 112.89}, "sites": [["K", "4e", 0, 0.35, 0.25], ["Sr", "4a", 0, 0, 0], ["Co", "4e", 0, 0.6824, 0.25], ["Cl", "4e", 0, 0.0992, 0.25], ["Cl", "8f", 0.1251, 0.2108, 0.643], ["Cl", "8f", 0.1651, 0.4308, 0.9224]]}}, "notes_on_the_results": {"notes": ["The lowest orders that were compared lie within 1 meV per magnetic atom of each other, so in this method the crystal would order only below about 10 K, if at all, unless other pairs of spins couple more strongly.", "Through its 6 Cl, Sr shares corners with 2 Sr (Sr–Cl–Sr 124°) and 4 Co. Through its 4 Cl, Co shares corners with 4 Sr. That count leaves out K.", "The SrCl₂ in the mixture lies 9 meV per atom below a measured form, which is in space group Fm-3m (COD 1541509).", "The magnetic order is undecided, since the lowest states are too close to rank with confidence.", "The gap depends on the order: in r²SCAN+U+rVV10 and on the same k-points, another state, with opposed spins and no net moment, has a gap that is 0.09 eV wider.", "Occupations of the d shells' natural orbitals, out of 1 for each spin, with U = 2.3 eV on Co: Co, majority 1.00 × 5 and minority 0.99 × 2, 0.11, 0.10 × 2.", "The electrons with a U may settle in several states, and this is the lowest that a search found in this cell.", "The band gap is direct, at a point near k = (0.25, 1, −0.33). Both edges of the gap belong to the minority spin. The valence bands are as high at a point near k = (0.73, 0.05, −0.52), to within 0.01 eV. The conduction bands are as low at a point near k = (0.13, 1, −0.18), to within 0.01 eV. Here k is in the reciprocal axes of the conventional cell."]}, "run_times": {"relaxation_and_ground_state": ["The learned potential PET-OMat, first guess at the structure, which DFT may not use (16 atoms): 10 s on 4 vCPUs (AMD EPYC).", "r²SCAN+U+rVV10 single point, 13 runs (spin-polarised): from 9 s (32 atoms, 8 k-points, light settings) to 64 s (16 atoms, 96 k-points) on 16 vCPUs, summing to 4.5 min.", "r²SCAN+U+rVV10 single point, 9 runs (16 atoms, light settings): from 20 s (16 k-points) to 55 s (16 k-points, spin-polarised) on 4 vCPUs (Intel Xeon), summing to 5.0 min.", "r²SCAN+U+rVV10 search for the lowest filling of the orbitals, 2 runs (16 atoms, 9 k-points, spin-polarised, light settings): 46 s to 3.0 min each on 4 vCPUs (Intel Xeon).", "r²SCAN+U+rVV10 relaxation (16 atoms, 3×3×3 k-mesh, spin-polarised, 6 steps): 21 s on 16 vCPUs (Intel Xeon).", "r²SCAN+U+rVV10 single point with band energies, 3 runs (16 atoms, 96 k-points, spin-polarised): from 20 s (bands at 37 k-points) to 95 s (bands at 56 k-points) on 16 vCPUs, summing to 2.4 min.", "Together these used 2.5 vCPU-hours."]}}